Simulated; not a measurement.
{"formula": "NaLiBa2Br6", "space_group": "P2_1/c", "property": "electric field gradients and quadrupole couplings", "method": {"name": "r²SCAN+rVV10", "program": "dft", "known_error": "In our tests on 74 crystals, 83 quadrupole couplings of various elements lay typically 10% from the measured ones, and within 25% four times in five, though small ones can be far off."}, "notes": ["The gradients are for atoms at rest. Vzz is the tensor's principal value of largest size. A coupling is the size of eQVzz/h, for the isotope's tabulated quadrupole moment Q (Stone, IAEA, INDC(NDS)-0833, 2021). A site's number counts its element's sites in the structure's order.", "The remaining notes are on the crystal's structure and ground state.", "The gap of a halide in r²SCAN+rVV10 is typically 25 to 35% too narrow, by our tests."], "caution": "Some of these results are doubtful; see the notes after them.", "structure": {"cell": {"a": 7.077, "b": 8.166, "c": 12.566, "beta": 124.34}, "sites": [["Na", "2a", 0, 0, 0], ["Li", "2d", 0.5, 0, 0.5], ["Ba", "4e", 0.2898, 0.1049, 0.7503], ["Br", "4e", 0.1536, 0.0223, 0.2599], ["Br", "4e", 0.2276, 0.6791, 0.0515], ["Br", "4e", 0.3893, 0.1888, 0.0542]], "relaxed_in": "r²SCAN+rVV10", "starting_structure": "a calculated one from the Alexandria database"}, "values": {"sites": {"Na": {"Vzz_1e21_V_per_m2": 0.47, "asymmetry": 0.62, "isotope": "23Na", "quadrupole_coupling_size_MHz": 1.19, "highest_NQR_line_MHz": 0.635}, "Li": {"Vzz_1e21_V_per_m2": -0.062, "asymmetry": 0.89, "isotope": "7Li", "quadrupole_coupling_size_MHz": 0.06, "highest_NQR_line_MHz": 0.034}, "Ba": {"Vzz_1e21_V_per_m2": -4.35, "asymmetry": 0.33, "isotope": "137Ba", "quadrupole_coupling_size_MHz": 24.8, "highest_NQR_line_MHz": 12.6}, "Br1": {"Vzz_1e21_V_per_m2": -3.65, "asymmetry": 0.94, "Vzz_axis": "at 88° to its shortest bond (to Li)", "isotope": "79Br", "quadrupole_coupling_size_MHz": 27.3, "highest_NQR_line_MHz": 15.5}, "Br2": {"Vzz_1e21_V_per_m2": -5.02, "asymmetry": 0.18, "Vzz_axis": "at 40° to its shortest bond (to Li)", "isotope": "79Br", "quadrupole_coupling_size_MHz": 37.5, "highest_NQR_line_MHz": 18.8}, "Br3": {"Vzz_1e21_V_per_m2": -5.96, "asymmetry": 0.06, "Vzz_axis": "at 75° to its shortest bond (to Li)", "isotope": "79Br", "quadrupole_coupling_size_MHz": 44.5, "highest_NQR_line_MHz": 22.3}}}, "ground_state": {"method": "r²SCAN+rVV10", "program": "dft", "energy_above_hull_meV_per_atom": 15, "magnetic_order": "none"}, "notes_on_the_results": {"notes": ["By Löwdin's projections, Br1's p orbital along the axis of Vzz holds 1.87 electrons, and the two across it 1.85 each on average; Br2's p orbital along the axis of Vzz holds 1.88 electrons, and the two across it 1.83 each on average; Br3's p orbital along the axis of Vzz holds 1.88 electrons, and the two across it 1.83 each on average. These counts move charge from anions to cations, so they compare only between sites with like neighbours, and to about 0.03 electron. In our tests an imbalance of under 0.2 electron followed the gradient poorly.", "Where the asymmetry is near 1, Vzz's sign and axis say little."]}, "run_times": {"this_property": ["r²SCAN+rVV10 single point with electric field gradients (20 atoms, 72 k-points): 16 s on 16 vCPUs (Intel Xeon).", "r²SCAN+rVV10 single point (20 atoms, 72 k-points): 10 s on 16 vCPUs (AMD EPYC).", "Together these used 6.9 vCPU-minutes."]}}